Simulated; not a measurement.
{"series": "Ions by the loss of thd from Rh(thd)(CO)ₙ, in the gas", "what_changes": "the number of CO ligands, n", "about": "These values are gathered from the members' own records, and the series may have further members that aren't given here. A pair of members is compared in the methods that have both. The methods disagree on it if two put it in opposite orders, each by more than any stated margin, and it's otherwise too close to tell if one is within that margin. Signs are counted likewise. A percentage is null where the mean size is within the margin. Agreement between methods doesn't show that they're right.", "quantities": [{"quantity": "the threshold at 0 K of dissociative attachment, with the electron on what is lost, in eV", "methods_and_checks": ["A threshold is the least energy that an electron has to bring for the parts at rest, with no barrier or resonance calculated, and a negative one means that the step gives out energy. Single points in PySCF, in a triple-zeta basis with diffuse functions (quadruple zeta for CCSD(T)), on ωB97X-D3(BJ) structures, with a shared spin–orbit shift and, unless the value is vertical, zero-point energy. A member may never have been made. Each ion has the lowest form that any start reached. Other isomers weren't searched for, and may lie lower. Thresholds of attachment aren't checked against measurements."], "members": [{"member": "e⁻ + Rh(thd) → Rh + thd⁻", "note": "The triplet of Rh(thd) lies too close to its singlet to be sure of its spin. In ωB97M-V, Rh(thd) is a mixture of spins (⟨S²⟩ is 0.38, against 0.00 for a pure singlet), and no energy is corrected for that. Its own record has more doubts.", "ωB97M-V": 0.72, "PBE0-D3(BJ)": 0.52, "r²SCAN-D4": 0.67, "B2GP-PLYP-D3(BJ)": 0.52}, {"member": "e⁻ + Rh(thd)(CO) → Rh(CO) + thd⁻", "ωB97M-V": 0.6, "PBE0-D3(BJ)": 0.74, "r²SCAN-D4": 0.97, "B2GP-PLYP-D3(BJ)": 0.72}, {"member": "e⁻ + Rh(thd)(CO)2 → Rh(CO)2 + thd⁻", "ωB97M-V": 1.4, "PBE0-D3(BJ)": 1.39, "r²SCAN-D4": 1.52, "B2GP-PLYP-D3(BJ)": 1.56}], "agreement": {"margin": 0.05, "all methods": {"on_each_member's_sign": {"agree": 3, "disagree": 0}, "on_each_pair's_order": {"agree": 2, "disagree": 1}}, "PBE0-D3(BJ) against ωB97M-V": {"on_each_member's_sign": {"agree": 3, "disagree": 0}, "on_each_pair's_order": {"agree": 2, "disagree": 1}, "mean_difference": -0.0233, "mean_absolute_difference_as_percent_of_the_mean_size": 12.9, "mean_absolute_difference_in_changes_between_members_as_percent_of_their_mean_size": 42.5}, "r²SCAN-D4 against ωB97M-V": {"on_each_member's_sign": {"agree": 3, "disagree": 0}, "on_each_pair's_order": {"agree": 2, "disagree": 1}, "mean_difference": 0.147, "mean_absolute_difference_as_percent_of_the_mean_size": 19.9, "mean_absolute_difference_in_changes_between_members_as_percent_of_their_mean_size": 52.5}, "B2GP-PLYP-D3(BJ) against ωB97M-V": {"on_each_member's_sign": {"agree": 3, "disagree": 0}, "on_each_pair's_order": {"agree": 2, "disagree": 1}, "mean_difference": 0.0267, "mean_absolute_difference_as_percent_of_the_mean_size": 17.6, "mean_absolute_difference_in_changes_between_members_as_percent_of_their_mean_size": 45.0}}}, {"quantity": "the threshold at 0 K of dissociative ionisation, in eV", "methods_and_checks": ["A threshold is the least energy that an electron has to bring for the parts at rest, with no barrier or resonance calculated, and a negative one means that the step gives out energy. Single points in PySCF, in a triple-zeta basis with diffuse functions (quadruple zeta for CCSD(T)), on ωB97X-D3(BJ) structures, with a shared spin–orbit shift and, unless the value is vertical, zero-point energy. A member may never have been made. Each ion has the lowest form that any start reached. Other isomers weren't searched for, and may lie lower. The check that follows covers only the members that are marked as within it. On 16 measured thresholds of dissociative ionisation (of halomethanes, three hydrides and three carbonyls), ωB97M-V is off by a mean of 0.25 eV (2.1%), which passes the limit of 3% that was set beforehand, as do its trends."], "members": [{"member": "e⁻ + Rh(thd) → Rh⁺ + thd + 2 e⁻", "note": "The triplet of Rh(thd) lies too close to its singlet to be sure of its spin. In ωB97M-V, Rh(thd) is a mixture of spins (⟨S²⟩ is 0.38, against 0.00 for a pure singlet), and no energy is corrected for that. Its own record has more doubts.", "ωB97M-V": 10.64, "PBE0-D3(BJ)": 10.82, "r²SCAN-D4": 11.18, "B2GP-PLYP-D3(BJ)": 10.81}, {"member": "e⁻ + Rh(thd)(CO) → Rh(CO)⁺ + thd + 2 e⁻", "ωB97M-V": 11.1, "PBE0-D3(BJ)": 11.31, "r²SCAN-D4": 11.72, "B2GP-PLYP-D3(BJ)": 11.59}, {"member": "e⁻ + Rh(thd)(CO)2 → Rh(CO)2⁺ + thd + 2 e⁻", "note": "The methods disagree on the spin of Rh(CO)2⁺: the triplet is lower in ωB97M-V, by up to 0.08 eV. The relaxed Rh(CO)2⁺ is taken as the singlet in every method.", "ωB97M-V": 11.87, "PBE0-D3(BJ)": 12.02, "r²SCAN-D4": 12.33, "B2GP-PLYP-D3(BJ)": 12.43}], "agreement": {"margin": 0.05, "all methods": {"on_each_member's_sign": {"agree": 3, "disagree": 0}, "on_each_pair's_order": {"agree": 3, "disagree": 0}}, "PBE0-D3(BJ) against ωB97M-V": {"on_each_member's_sign": {"agree": 3, "disagree": 0}, "on_each_pair's_order": {"agree": 3, "disagree": 0}, "mean_difference": 0.18, "mean_absolute_difference_as_percent_of_the_mean_size": 1.6, "mean_absolute_difference_in_changes_between_members_as_percent_of_their_mean_size": 4.9}, "r²SCAN-D4 against ωB97M-V": {"on_each_member's_sign": {"agree": 3, "disagree": 0}, "on_each_pair's_order": {"agree": 3, "disagree": 0}, "mean_difference": 0.54, "mean_absolute_difference_as_percent_of_the_mean_size": 4.8, "mean_absolute_difference_in_changes_between_members_as_percent_of_their_mean_size": 13.0}, "B2GP-PLYP-D3(BJ) against ωB97M-V": {"on_each_member's_sign": {"agree": 3, "disagree": 0}, "on_each_pair's_order": {"agree": 3, "disagree": 0}, "mean_difference": 0.407, "mean_absolute_difference_as_percent_of_the_mean_size": 3.6, "mean_absolute_difference_in_changes_between_members_as_percent_of_their_mean_size": 31.7}}}, {"quantity": "the threshold at 0 K of dissociative attachment, with the electron on what remains, in eV", "methods_and_checks": ["A threshold is the least energy that an electron has to bring for the parts at rest, with no barrier or resonance calculated, and a negative one means that the step gives out energy. Single points in PySCF, in a triple-zeta basis with diffuse functions (quadruple zeta for CCSD(T)), on ωB97X-D3(BJ) structures, with a shared spin–orbit shift and, unless the value is vertical, zero-point energy. A member may never have been made. Each ion has the lowest form that any start reached. Other isomers weren't searched for, and may lie lower. Thresholds of attachment aren't checked against measurements."], "members": [{"member": "e⁻ + Rh(thd) → Rh⁻ + thd", "note": "The triplet of Rh(thd) lies too close to its singlet to be sure of its spin. In ωB97M-V, Rh(thd) is a mixture of spins (⟨S²⟩ is 0.38, against 0.00 for a pure singlet), and no energy is corrected for that. Its own record has more doubts.", "ωB97M-V": 2.53, "PBE0-D3(BJ)": 2.38, "r²SCAN-D4": 2.46, "B2GP-PLYP-D3(BJ)": 2.44}, {"member": "e⁻ + Rh(thd)(CO) → Rh(CO)⁻ + thd", "ωB97M-V": 2.56, "PBE0-D3(BJ)": 2.34, "r²SCAN-D4": 2.37, "B2GP-PLYP-D3(BJ)": 2.03}, {"member": "e⁻ + Rh(thd)(CO)2 → Rh(CO)2⁻ + thd", "ωB97M-V": 2.4, "PBE0-D3(BJ)": 2.15, "r²SCAN-D4": 2.1, "B2GP-PLYP-D3(BJ)": 1.92}], "agreement": {"margin": 0.05, "all methods": {"on_each_member's_sign": {"agree": 3, "disagree": 0}, "on_each_pair's_order": {"agree": 2, "disagree": 0, "too_close_to_tell": 1}}, "PBE0-D3(BJ) against ωB97M-V": {"on_each_member's_sign": {"agree": 3, "disagree": 0}, "on_each_pair's_order": {"agree": 2, "disagree": 0, "too_close_to_tell": 1}, "mean_difference": -0.207, "mean_absolute_difference_as_percent_of_the_mean_size": 8.3, "mean_absolute_difference_in_changes_between_members_as_percent_of_their_mean_size": 62.5}, "r²SCAN-D4 against ωB97M-V": {"on_each_member's_sign": {"agree": 3, "disagree": 0}, "on_each_pair's_order": {"agree": 2, "disagree": 0, "too_close_to_tell": 1}, "mean_difference": -0.187, "mean_absolute_difference_as_percent_of_the_mean_size": 7.5, "mean_absolute_difference_in_changes_between_members_as_percent_of_their_mean_size": 143.7}, "B2GP-PLYP-D3(BJ) against ωB97M-V": {"on_each_member's_sign": {"agree": 3, "disagree": 0}, "on_each_pair's_order": {"agree": 2, "disagree": 0, "too_close_to_tell": 1}, "mean_difference": -0.367, "mean_absolute_difference_as_percent_of_the_mean_size": 14.7, "mean_absolute_difference_in_changes_between_members_as_percent_of_their_mean_size": 275.0}}}]}